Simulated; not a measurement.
{"formula": "RbYbO2", "space_group": "R-3m", "property": "surface energy and band edges", "of": {"face": "(0 0 0 1)", "termination": "half a plane of Rb, with O at 2.11 Å beneath it as cut"}, "method": {"name": "r²SCAN on a slab", "program": "dft"}, "notes": ["The cut leaves half of one plane on each side, and a face that ends in a whole plane can have very different values.", "The cut breaks 29.5 Rb–O (2.89 Å) bonds per nm², for the two new faces together.", "The slab is bare and stoichiometric. A learned potential (PET-OMat) chose its cut and starting positions, from which r²SCAN relaxed it, with its middle held.", "The values leave out spin–orbit coupling.", "The remaining notes are on the crystal's structure and ground state.", "r²SCAN binds trivalent Yb too weakly, by about 0.6 eV for each Yb atom beyond its usual error, and divalent YbCl₂ by 0.4, in our tests against measurement. It also puts Yb's filled 4f levels too high, which narrows the gap of a compound of divalent Yb or closes it.", "Beside the open 4f shell of trivalent Ce, Eu or Yb, the gap in r²SCAN usually opens at the 4f levels, and was 4 to 8 times too narrow in our tests on five oxides.", "With spin–orbit coupling a gap in r²SCAN is usually too narrow, so it needn't be nearer the real one than the gap without.", "r²SCAN can choose the wrong magnetic order, or give one to a crystal that really has none."], "caution": "Some of these results are doubtful; see the notes after them.", "values": {"surface_energy_J_per_m2": null, "ionisation_energy_eV": null, "electron_affinity_eV": null}, "structure": {"cell": {"a": 3.426, "c": 19.375}, "sites": [["Rb", "3a", 0, 0, 0], ["Yb", "3b", 0, 0, 0.5], ["O", "6c", 0, 0, 0.2244]], "relaxed_in": "r²SCAN", "starting_structure": "a measured one from the Crystallography Open Database", "slab": {"atoms": 24, "thickness_A": 19.4, "surface_cell": {"a": 3.43, "b": 5.93, "gamma": 90.0}}}, "ground_state": {"method": "r²SCAN", "program": "dft", "energy_above_hull_meV_per_atom": 0, "magnetic_order": "ferromagnetic", "kind_of_order_is_decided_in_this_method": false}, "notes_on_the_results": {"notes": ["Those differ slightly, which adds to the error of any difference between the runs, and can by itself fail a check.", "The slab, or the cell that it's set against, may not have kept the crystal's state of spins and orbitals, since the slab has under a quarter of that cell's gap. So its figures are unreliable, and none is given as a value.", "The remaining notes are on the crystal's structure and ground state.", "The magnetic order is undecided, since the lowest states are too close to rank with confidence."], "on_the_method": {"known_error": "None applies, since it gives no value."}}, "run_times": {"this_property": ["The learned potential PET-OMat, first guess at the structure, which DFT may not use (4 atoms): 9 s on 4 vCPUs (AMD EPYC).", "The learned potential PET-OMat, screening and relaxations of candidate slabs, 3 runs (at most 96 atoms): from 23 s (1 face) to 2.3 min (13 faces) on 16 vCPUs (AMD EPYC), summing to 3.6 min.", "r²SCAN relaxation in a fixed cell, 7 runs (spin-polarised, cell with vacuum): from 22 s (16 atoms, 28 k-points, 4 steps) to 3.3 min (56 atoms, 16 k-points, 6 steps) on 16 vCPUs (AMD EPYC), summing to 9.4 min.", "r²SCAN single point, 8 runs (spin-polarised): from 15 s (24 atoms, 15 k-points, cell with vacuum) to 3.4 min (56 atoms, 25 k-points, cell with vacuum) on 16 vCPUs (AMD EPYC), summing to 8.2 min.", "r²SCAN single point (4 atoms, 504 k-points, spin-polarised): 27 s on 4 vCPUs (AMD EPYC).", "r²SCAN single point with band energies, 2 runs (spin-polarised, cell with vacuum): 75 s (32 atoms, 36 k-points, bands at 28 k-points) and 4.1 min (56 atoms, 25 k-points, bands at 20 k-points) on 16 vCPUs (AMD EPYC).", "r²SCAN single point with band energies, 2 runs (4 atoms, bands at 1 k-point, spin-polarised): 5 s (108 k-points) and 10 s (432 k-points) on 4 vCPUs.", "HSE06 single point with band energies (4 atoms, 108 k-points, bands at 3 k-points, spin-polarised): 31 s on 16 vCPUs (AMD EPYC).", "HSE06 single point, with its SCF unconverged, 3 runs (spin-polarised, cell with vacuum): from 4.4 min (24 atoms, 15 k-points) to 16 min (40 atoms, 9 k-points) on 16 vCPUs (AMD EPYC), summing to 36 min.", "HSE06 single point (24 atoms, 15 k-points, spin-polarised, cell with vacuum): 48 min on 16 vCPUs (AMD EPYC).", "r²SCAN single point (16 atoms, 160 k-points, spin-polarised, cell with vacuum): 7.7 min on 16 vCPUs (AMD EPYC).", "r²SCAN single point (24 atoms, 160 k-points, spin-polarised, cell with vacuum): 41 min on 32 vCPUs (AMD EPYC).", "r²SCAN single point, with its SCF unconverged (24 atoms, 160 k-points, spin-polarised, cell with vacuum): 14 min on 16 vCPUs (AMD EPYC).", "Together these used 57 vCPU-hours.", "These runs were for 3 cuts of its faces together."]}}